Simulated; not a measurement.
{"material": "amorphous SiO₂/largely crystalline HfO₂ with an oxide layer of 75% Pm and 25% Lu", "family": "dipole layers between amorphous silica and largely crystalline hafnia", "design": {"dopant": "Pm", "codopant": "Lu", "share": 25}, "added_cations_1e14_per_cm2": {"Lu": 1.81, "Pm": 5.44}, "method": "Learned potentials made this structure. NEP89 quenched the two films, and PET-MAD relaxed them, and then, with every mass set to 25 u, melted the middle of the stack at 5000 K, held it at 3200 K for 4.5 ps, cooled it to 1400 K in 9 ps and then to 100 K, and relaxed it. r²SCAN in our DFT code at 500 eV (PAW, Γ point, dipole correction) then relaxed it for up to 12 steps, towards 0.12 eV/Å. Atoms tagged 0 stayed where the potentials put them, and those tagged 2 moved as one body. The undoped stacks' and crystalline oxides' values were calculated beforehand in our DFT code, with the same PAW files. A threshold shift is the vacuum step of a blank, which is the same stack with a layer of HfO₂, less this stack's. The learned potential is poor for open 4f shells, so it melted La in place of Pm, and only the DFT relaxation tells the two apart. There Pm is trivalent, with its 4f electrons held in the core, so their levels are left out of the gap.", "check_against_measurements": "This method missed its check: for six elements, differences between mean shifts were 0.32 V off, where 0.25 was allowed and predicting no change gives 0.44. That supports a large change's direction, and not its size. The other quantities are unchecked. No measured shift was compared for Lu. No measured shift was compared for Pm.", "limits": "There is no silicon channel, gate metal or fixed charge, and the layer was put at the interface by hand. The potentials have no explicit long-range electrostatics. PET-MAD's energies favour large dipoles more than r²SCAN's do, so it probably exaggerates differences between layers. The slab's free faces can set its gap. The melt's height is fixed by an assumed volume for each oxide, which the added thickness mostly repeats.", "note": "This is one small glass. Its step scatters from glass to glass by 0.6 to 1.2 V, depending on the layer, so only the mean of many is a prediction. A state's shares are as our DFT code divides it among the atoms, and another division would give other shares.", "caution": "Some of these results are doubtful; see the notes after them.", "zero_of_the_shifts": "The blank only adds HfO₂ to HfO₂, which should shift nothing, yet its vacuum step lies 0.26 ± 0.05 V from that of the stack with no layer, for an unknown cause. So the zero of these shifts is unsure by about that much, and those from the blank were mostly more negative than the measured ones.", "threshold_shift_of_all_cells_V": {"mean": -0.465, "standard_error": 0.071, "cells": 128, "mean_from_the_stack_with_no_layer": -0.201}, "r2SCAN": {"vacuum_step_hafnia_less_silica_eV": -0.74, "slab_gap_eV": 4.431, "highest_filled_state_shares": {"O": 0.95, "Si": 0.0, "Hf": 0.05, "Pm": 0.0, "Lu": 0.0}, "lowest_empty_state_shares": {"O": 0.48, "Si": 0.01, "Hf": 0.41, "Pm": 0.09, "Lu": 0.01}, "threshold_shift_V": -0.886, "largest_force_left_eV_per_angstrom": 0.276, "dopants": {"Lu": {"effective_coordination_number": 6.13, "oxygen_bond_angstrom": 2.28, "share_of_its_oxygens_on_Si": 0.69, "share_of_its_oxygens_on_Hf": 0.54}, "Pm": {"effective_coordination_number": 5.45, "oxygen_bond_angstrom": 2.361, "share_of_its_oxygens_on_Si": 0.41, "share_of_its_oxygens_on_Hf": 0.72}}, "Si_O_Si_bridges": 39, "oxygens_on_one_Si": 17, "O_O_bonds": 0}, "structure_from_the_learned_potentials": {"cell_angstrom": [10.5, 10.5, 29.0], "elements": "O Si O O O O O O O O O O O Si Si Si O O Si Si O O O O Si Si O Si Si O Si O Si O O O O Si O Si Si O O O Si O O O O O Si O O O O O O O Si O Si O Si O O Si Si Si Si O O O O Hf O O O Hf O O O Hf O O Hf O O Hf Hf O O Hf O O O O Hf O O O O Hf Hf O Hf O Hf Hf O Hf O O O Hf O O Hf O O Hf O O O Hf Hf O Hf O O O O Hf Hf O O Hf O O O O O Hf O O O Pm Lu O O O O Pm Pm Lu O Pm O O O Pm O Pm O O", "tags": "10011000111011110011001000001110011011000111110101101001111000011100110012112122211122112221111112212122222121121222112122112111221221122111222111111111111111111111", "positions_angstrom": [[5.112, 4.521, 12.684], [8.002, 7.991, 5.931], [7.133, 3.147, 7.302], [7.972, 6.572, 9.418], [1.225, 6.46, 10.658], [8.863, 3.274, 5.394], [6.727, 7.056, 5.544], [1.797, 2.548, 8.381], [9.298, 8.793, 9.849], [1.692, 4.86, 15.883], [0.898, 9.052, 11.385], [3.029, 1.208, 6.467], [9.247, 0.083, 11.86], [5.282, 9.743, 12.141], [10.498, 4.212, 11.505], [1.144, 7.536, 11.972], [7.755, 9.486, 5.269], [6.931, 1.698, 5.045], [4.885, 4.578, 11.099], [3.467, 7.991, 13.961], [6.109, 5.636, 7.677], [7.339, 0.576, 7.405], [3.465, 5.27, 10.727], [2.779, 5.827, 8.283], [5.842, 5.8, 6.09], [6.678, 1.872, 8.172], [9.803, 2.257, 7.85], [6.895, 0.259, 5.847], [4.397, 8.761, 9.295], [0.024, 7.131, 13.025], [1.208, 3.527, 16.712], [10.271, 7.116, 8.062], [10.006, 3.238, 6.531], [4.437, 6.892, 14.637], [4.946, 3.038, 10.588], [5.298, 10.439, 5.849], [5.995, 5.49, 10.366], [6.172, 2.084, 11.102], [10.113, 4.796, 6.977], [2.876, 5.554, 6.683], [8.895, 7.682, 8.72], [7.016, 1.768, 9.739], [9.204, 5.044, 11.692], [4.69, 9.537, 10.655], [8.921, 9.185, 15.82], [0.07, 3.228, 10.235], [8.03, 8.326, 7.516], [7.159, 2.792, 12.137], [1.516, 6.285, 6.098], [6.673, 9.064, 12.53], [10.154, 9.935, 10.722], [4.183, 9.732, 8.014], [5.632, 0.844, 12.018], [0.881, 2.665, 5.882], [4.234, 6.1, 5.959], [2.378, 8.373, 15.13], [2.609, 7.324, 12.713], [4.151, 9.347, 13.289], [2.629, 6.328, 9.808], [3.01, 3.944, 6.489], [10.464, 6.344, 6.638], [6.355, 4.455, 5.275], [4.367, 0.51, 7.052], [5.263, 2.164, 18.112], [0.274, 0.609, 9.716], [6.395, 6.36, 9.08], [2.219, 2.569, 6.801], [7.271, 3.165, 5.689], [0.366, 2.109, 9.091], [5.647, 7.778, 9.015], [9.401, 7.14, 5.632], [5.075, 1.674, 7.955], [7.329, 10.226, 20.194], [9.143, 10.242, 23.527], [10.049, 6.835, 17.867], [5.903, 10.075, 18.192], [5.643, 8.779, 22.134], [5.745, 6.134, 19.777], [2.143, 1.002, 21.947], [2.144, 3.527, 22.135], [7.394, 1.036, 23.903], [6.839, 3.545, 13.978], [3.729, 2.261, 20.259], [8.657, 8.864, 14.255], [7.392, 7.66, 22.424], [3.891, 6.286, 23.895], [4.012, 5.064, 20.261], [2.432, 6.421, 19.879], [2.143, 10.244, 23.528], [3.894, 9.094, 23.955], [9.141, 0.996, 21.944], [5.556, 0.779, 19.811], [9.114, 9.677, 18.502], [3.861, 0.164, 16.239], [10.477, 8.863, 16.296], [7.486, 4.943, 19.416], [6.978, 3.294, 18.416], [3.893, 1.036, 23.898], [2.143, 8.777, 22.136], [7.551, 3.724, 16.529], [5.644, 6.253, 21.942], [1.92, 0.772, 19.853], [3.893, 2.411, 22.428], [9.143, 3.522, 22.139], [5.643, 4.996, 23.524], [7.39, 3.846, 23.954], [3.892, 7.663, 22.425], [9.097, 2.365, 16.211], [7.392, 9.094, 23.95], [3.668, 3.674, 18.859], [2.095, 7.457, 18.015], [0.394, 3.843, 23.954], [7.194, 2.26, 20.253], [5.644, 10.245, 23.527], [9.145, 8.773, 22.136], [0.39, 6.284, 23.904], [9.066, 0.778, 19.845], [4.049, 7.561, 20.207], [9.146, 6.246, 21.943], [0.35, 8.686, 18.614], [2.137, 6.251, 21.945], [3.894, 3.846, 23.953], [7.267, 7.49, 20.254], [7.295, 8.751, 18.658], [0.392, 7.657, 22.429], [5.775, 7.335, 18.103], [4.717, 1.934, 15.826], [7.407, 5.485, 14.202], [0.394, 9.093, 23.955], [7.392, 6.287, 23.895], [1.656, 10.255, 18.021], [2.143, 4.995, 23.527], [7.392, 2.409, 22.429], [0.582, 7.326, 20.237], [3.175, 2.141, 14.594], [0.393, 2.408, 22.428], [5.643, 3.528, 22.133], [1.853, 4.756, 18.971], [2.516, 2.772, 17.389], [8.522, 1.87, 18.162], [5.646, 1.002, 21.946], [9.143, 4.994, 23.527], [0.391, 1.034, 23.899], [3.759, 10.31, 19.778], [8.6, 2.573, 14.293], [9.82, 5.228, 19.463], [7.953, 0.366, 13.501], [10.281, 3.822, 17.439], [5.299, 4.715, 18.129], [3.121, 7.856, 9.674], [0.376, 10.044, 20.225], [3.051, 4.351, 13.857], [1.793, 0.279, 15.435], [0.997, 6.906, 16.225], [7.793, 8.351, 16.652], [6.155, 6.032, 16.073], [8.838, 0.345, 15.742], [5.132, 3.942, 15.276], [0.605, 2.319, 15.731], [8.254, 7.025, 12.665], [1.171, 4.04, 12.522], [3.913, 8.993, 17.818], [0.35, 2.13, 20.206], [6.224, 1.548, 14.666]]}, "structure_after_r2SCAN": {"cell_angstrom": [10.5, 10.5, 29.0], "elements": "O Si O O O O O O O O O O O Si Si Si O O Si Si O O O O Si Si O Si Si O Si O Si O O O O Si O Si Si O O O Si O O O O O Si O O O O O O O Si O Si O Si O O Si Si Si Si O O O O Hf O O O Hf O O O Hf O O Hf O O Hf Hf O O Hf O O O O Hf O O O O Hf Hf O Hf O Hf Hf O Hf O O O Hf O O Hf O O Hf O O O Hf Hf O Hf O O O O Hf Hf O O Hf O O O O O Hf O O O Pm Lu O O O O Pm Pm Lu O Pm O O O Pm O Pm O O", "tags": "10011000111011110011001000001110011011000111110101101001111000011100110012112122211122112221111112212122222121121222112122112111221221122111222111111111111111111111", "positions_angstrom": [[5.12, 4.633, 12.582], [8.002, 7.991, 5.931], [7.133, 3.147, 7.302], [7.962, 6.597, 9.444], [1.258, 6.554, 10.697], [8.863, 3.274, 5.394], [6.727, 7.056, 5.544], [1.797, 2.548, 8.381], [9.313, 8.817, 9.824], [1.838, 5.207, 15.756], [0.798, 9.098, 11.423], [3.029, 1.208, 6.467], [9.289, 0.377, 11.598], [5.557, 9.6, 11.893], [10.54, 4.249, 11.523], [1.24, 7.634, 11.996], [7.755, 9.486, 5.269], [6.931, 1.698, 5.045], [4.847, 4.5, 11.014], [3.555, 8.275, 13.797], [6.109, 5.636, 7.677], [7.339, 0.576, 7.405], [3.44, 5.239, 10.684], [2.779, 5.827, 8.283], [5.842, 5.8, 6.09], [6.678, 1.872, 8.172], [9.803, 2.257, 7.85], [6.895, 0.259, 5.847], [4.409, 8.783, 9.287], [0.327, 7.226, 13.27], [1.147, 3.976, 16.596], [10.271, 7.116, 8.062], [10.006, 3.238, 6.531], [4.252, 7.057, 14.602], [4.875, 2.889, 10.692], [5.298, 10.439, 5.849], [5.983, 5.29, 10.21], [6.237, 2.073, 11.078], [10.113, 4.796, 6.977], [2.876, 5.554, 6.683], [8.895, 7.682, 8.72], [7.061, 1.824, 9.71], [9.34, 5.23, 11.626], [4.686, 9.747, 10.531], [8.937, 9.674, 15.364], [0.071, 3.189, 10.288], [8.03, 8.326, 7.516], [7.163, 2.936, 12.042], [1.516, 6.285, 6.098], [6.684, 8.51, 11.869], [10.172, 10.011, 10.616], [4.183, 9.732, 8.014], [6.159, 0.661, 11.963], [0.881, 2.665, 5.882], [4.234, 6.1, 5.959], [2.408, 8.903, 14.752], [2.793, 7.562, 12.515], [4.56, 9.406, 13.177], [2.633, 6.357, 9.805], [3.01, 3.944, 6.489], [10.464, 6.344, 6.638], [6.355, 4.455, 5.275], [4.367, 0.51, 7.052], [5.224, 2.822, 17.656], [0.4, 0.57, 9.583], [6.394, 6.342, 9.087], [2.219, 2.569, 6.801], [7.271, 3.165, 5.689], [0.377, 2.119, 9.088], [5.628, 7.751, 9.056], [9.401, 7.14, 5.632], [5.075, 1.674, 7.955], [7.322, 10.909, 19.719], [9.098, 10.968, 23.027], [10.068, 7.38, 17.345], [5.866, 10.743, 17.725], [5.598, 9.504, 21.633], [5.736, 6.816, 19.302], [2.098, 1.727, 21.447], [2.099, 4.253, 21.635], [7.348, 1.762, 23.402], [6.841, 4.017, 13.806], [3.756, 2.984, 19.808], [8.639, 9.346, 13.81], [7.347, 8.386, 21.923], [3.846, 7.012, 23.394], [3.978, 5.754, 19.782], [2.386, 7.085, 19.389], [2.098, 10.97, 23.028], [3.849, 9.82, 23.454], [9.096, 1.722, 21.444], [5.55, 1.456, 19.35], [9.102, 10.249, 18.029], [3.933, 0.539, 15.834], [10.503, 9.379, 15.817], [7.531, 5.652, 18.863], [6.982, 3.951, 17.978], [3.848, 1.762, 23.398], [2.098, 9.503, 21.636], [7.574, 4.281, 16.054], [5.599, 6.979, 21.442], [1.919, 1.566, 19.25], [3.848, 3.137, 21.928], [9.098, 4.248, 21.638], [5.598, 5.721, 23.024], [7.345, 4.572, 23.453], [3.846, 8.388, 21.925], [9.124, 2.876, 15.875], [7.347, 9.82, 23.45], [3.644, 4.364, 18.423], [2.112, 8.05, 17.547], [0.349, 4.569, 23.453], [7.075, 3.0, 19.781], [5.599, 10.971, 23.027], [9.1, 9.499, 21.635], [0.345, 7.01, 23.403], [9.113, 1.365, 19.391], [4.005, 8.25, 19.711], [9.101, 6.972, 21.442], [0.356, 9.294, 18.068], [2.092, 6.976, 21.444], [3.849, 4.571, 23.453], [7.225, 8.181, 19.762], [7.257, 9.425, 18.159], [0.348, 8.382, 21.928], [5.717, 7.985, 17.618], [4.817, 2.292, 15.591], [7.354, 5.99, 13.906], [0.349, 9.819, 23.455], [7.347, 7.013, 23.394], [1.694, 10.809, 17.482], [2.098, 5.72, 23.026], [7.347, 3.135, 21.928], [0.521, 7.99, 19.733], [3.177, 2.608, 14.498], [0.348, 3.134, 21.927], [5.598, 4.254, 21.633], [1.79, 5.393, 18.551], [2.219, 3.086, 17.526], [8.431, 2.408, 17.744], [5.601, 1.728, 21.446], [9.098, 5.719, 23.027], [0.346, 1.76, 23.399], [3.716, 11.043, 19.299], [8.74, 3.114, 13.939], [9.801, 5.948, 19.005], [8.128, 1.083, 13.226], [10.168, 4.402, 17.116], [5.323, 5.36, 17.713], [3.14, 7.88, 9.679], [0.411, 10.754, 19.633], [3.109, 4.73, 13.787], [1.83, 0.748, 15.204], [0.982, 7.357, 15.689], [7.796, 8.876, 16.21], [6.129, 6.52, 15.781], [8.898, 0.841, 15.346], [5.152, 4.354, 15.101], [0.629, 2.743, 15.599], [8.476, 7.294, 12.493], [1.253, 4.134, 12.499], [3.884, 9.585, 17.545], [0.262, 2.822, 19.74], [6.373, 2.013, 14.48]]}, "notes_on_the_results": {"known_limit": "Where our DFT code holds a lanthanide's 4f shell in the core, it uses pslibrary's PAW files with an added f projector. That projector was set by agreement with VASP, so a repeat in VASP isn't wholly independent. "}, "run_times": ["melt and quench of 2 cells with the learned potential PET-MAD, 64 runs (164 atoms): 3,929 to 6,379 s each on 4 vCPUs (AMD EPYC).", "r²SCAN relaxation in our DFT code, 128 runs (164 atoms): 197 to 1,053 s each on 16 vCPUs (AMD EPYC, Intel Xeon).", "HSE06 single point in our DFT code, 4 runs (164 atoms): 778 to 956 s each on 16 vCPUs (AMD EPYC, Intel Xeon)."]}